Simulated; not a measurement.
{"title": "A matched pair for the selective deposition of Ru: Ru(tmm)(CO)₃, with hexyne as the inhibitor, on W(110) and on SiO₂", "precursor": "Ru(tmm)(CO)₃ [tricarbonyl(trimethylenemethane)ruthenium]", "inhibitor": "hexyne [3-hexyne]", "co-reactant": "H₂ [hydrogen]", "series": ["Selective deposition: Ru(tmm)(CO)₃ [tricarbonyl(trimethylenemethane)ruthenium], after hexyne [3-hexyne], on two surfaces. The first is each member in turn, and the second is amorphous SiO₂ with 4.1 OH per nm²", "Selective deposition: each precursor, after hexyne [3-hexyne], on two surfaces. The first is bare W(110), and the second is amorphous SiO₂ with 4.1 OH per nm²", "Selective deposition: Ru(tmm)(CO)₃ [tricarbonyl(trimethylenemethane)ruthenium], after each inhibitor, on two surfaces. The first is bare W(110), and the second is amorphous SiO₂ with 4.1 OH per nm²"], "method": "Plane-wave PAW DFT, on periodic slabs. Learned potentials quenched any glass and proposed the poses and paths, and r²SCAN+rVV10 refined the lowest, so it gives the structures, bond lengths and charges. The other functionals' energies are single points on those structures, with hybrids only where the slab has a gap. A lower pose or path may exist, and only a few sorts of first reaction were searched. On a layer those were up to three sorts at what is left of the surface, and one attack on the inhibitor.", "known_errors": "Such calculations failed our test of whether they predict a measured selectivity. A kinetic rule, which we fixed beforehand, turned their energies into a call of growth on one surface, on the other, or with no selectivity. It was right for 22 of 50 published cases (44%), where always saying “no selectivity” is right for 25. Of the 25 selective cases it got 6 and had 3 backwards, and it called 9 of the other 25 selective. Where all the functionals agreed it was right for 19 of 38. On 24 further cases it got 11, as does that same guess. This tests the slabs, the energies and that rule together, and says nothing of any one energy's accuracy. The simpler comparisons of rates that are given here weren't tested themselves, and neither they nor the methods' agreement should be read as a forecast of whether or where a film grows. Each surface is one small, ideal patch, which is taken to stay as it is. A rate is that of the most reactive site that was found, however scarce, so a face with few such sites can seem as reactive as one with many. Steps, grain boundaries, dirt, later reactions, the precursor's decomposition in the gas and the growth of nuclei are left out, so a ratio of first steps' rates isn't a film's selectivity. This method's transition states missed our check against measurements: r²SCAN+rVV10 put 18 of 19, mostly of small molecules on silicon and metals, lower against the gas than experiments do, and was off by 0.38 eV on average (76% of their mean size, or 3.7 decades in a rate at 250 °C), and rev-vdW-DF2 by 0.30 eV (59%). A second check judged r²SCAN+rVV10's mean errors by pass marks that we fixed beforehand. Its measurements are mostly of small molecules, and its desorptions mostly of weakly bound ones, near 200 K. The 55 free-energy barriers to desorption from metals were 22% off, mostly too high, which passes, but is no better than guessing one value for all (rev-vdW-DF2 was 30% off, mostly too low, and misses). Without Au and Ag r²SCAN+rVV10's error is 32%, which would miss. The 31 on bare oxides and graphite were 18% off, which passes (rev-vdW-DF2 was 29% off, and misses). The 20 prefactors of desorption were 1.5 decades off, mostly too high, which only just passes, but is no better than guessing one value for all. The 16 free-energy barriers to a first reaction on metals were 26% off, mostly too low, which misses (rev-vdW-DF2 was 26% off, mostly too low, and misses). The 14 free-energy barriers to a layer's decomposition on metals were 51% off, mostly too high, which misses, and is no better than guessing one value for all (rev-vdW-DF2 was 50% off, and misses). The worst was four times too high, in a perfect layer that left its fragments no free site, and 3 more layers gave no value. The 10 chances that a precursor reacts at a collision were 4.2 decades off, too high in 8, which misses, and is no better than guessing one value for all (rev-vdW-DF2 was 4.0 decades off, too high in 8, and misses). About half of those references are our estimates from the dose that saturates a face, whereas the calculation is for its best site. The 12 chances that H₂ or CH₄ reacts at a collision with a metal were 1.6 decades off, too high in 12, which passes (rev-vdW-DF2 was 1.0 decades off, too high in 10, and passes). The 43 full layers' densities were 27% off, which misses. On metals the outcome was right for 42 of 43 molecules that react on heating, and 18 of 27 that leave whole, which misses. Another 5 of its slowest cases hadn't ended. No rate was checked for a precursor of Mo, Ru or Hf, on a native oxide, or for any precursor on a layer. The SiO₂ slab isn't in its lowest form. The values here count from the slab as it was prepared, unless they say otherwise.", "definitions": "Energies are electronic ones, in eV, with no zero-point term. A binding energy, a top and a reaction energy count from the surface and the molecule apart, and are negative where they lie lower. A reaction's top is its highest saddle, or what stands in for one, and its products may lie higher still. Its barrier is that top above the whole molecule's bound state, as it's given. No barrier was searched between that state and the gas or a path's start, so the desorption barrier is taken as the binding's size. A reaction's values are those of the site where its path was followed, and its product may lie lower at another. A table of the fastest reaction's rates takes each method's own fastest at each temperature. But on a layer each reaction's way in from the gas was followed too, and gives the top where it's the harder step. A layer's loss counts from the intact layer, with any co-reactant apart. It's that of one of the better-held molecules, so a weaker one may go sooner, and the last ones later. A method that has no value for it is given r²SCAN+rVV10's in the fates. Those and the uptakes are a freshly dosed layer's, before any co-reactant. A star marks what is bound to the surface, and ·H a molecule or ligand that has taken up a hydrogen.", "rates": {"about": "Rates are by transition-state theory, from each named method's energies on r²SCAN+rVV10's structures, with a value for each temperature. The spread is the range of the methods' logarithms. rev-vdW-DF2 and optB88-vdW are close kin, so their agreement shows little. Gases are ideal, with their translation, rigid rotation, symmetry number and spin. Calculated vibrations are r²SCAN+rVV10's harmonic ones, of the whole molecule and of the surface's light atoms that it engages. A small imaginary one counts as real, and any under 50 cm⁻¹ is raised to that. Estimated vibrations come from a rule of ours, which turns a gas's rigid motions into soft vibrations and is fitted to calculated ones, so their prefactors are only typical ones. On 919 calculated states, most of them outside that fit, it misses the free energy's thermal part by 12% on average (about 13-fold in a rate at 280 °C), and by far more with bulky ligands, so it's shifted to match a like calculated state where there is one. For a bulky precursor that is bonded or reacting on an insulator's layer, that shift instead comes from fits of ours to how tightly its structure is held, made on about 4,000 calculated states. With each face left out in turn, they miss those states' thermal part by 5% on average (about threefold in a rate at 250 °C). They're less sure in the most crowded states, and at a top that is no saddle. On a conductor's layer the same fits are used, and are less sure, since they were made on insulators. They're corrected there by half of their mean miss on the clean face, for that precursor or else for others. Every site is taken to cover 0.2 nm², to match the calculated one, to ignore its neighbours and to trap each molecule that strikes it while it's empty. Desorption follows from that by detailed balance. “At once” marks a constant over kT/h, about 10¹³ s⁻¹, where this theory fails and no spread is given. A reaction's rate is how fast an unreacted site is converted for good, if that were its only reaction. A product can fall back until its by-product leaves, or until a further step uses it up, which is assumed to take a second. Only the time that a site spends unreacted is counted, so a rate can exceed that step's. A layer's group that leaves as a molecule counts as lost only once it's in the gas. An H atom that splits off an arriving molecule on a metal is assumed not to return. The rate includes the wait for a molecule, so it can't exceed the collisions, and methods that all reach that limit may still differ on the barrier. Tunnelling, other conformers and a weakly bound molecule's free gliding are left out, so the spread isn't the whole error. These are single steps on an ideal face, and not rates of growth.", "celsius": [150, 250, 350], "pressures_Pa": {"precursor": 10, "inhibitor": 100, "co-reactant": 100}}, "surfaces": {"W(110)": {"is": "bare W(110)", "work_function_eV": {"r²SCAN+rVV10": 4.99}}, "SiO₂": {"is": "amorphous SiO₂ with 4.1 OH per nm²", "note": "This is one patch of 1.5 nm² of one glass, whose sites differ from each other and from other patches'. It has strained small rings, and hollows about 5 Å deep.", "its_form_here": "These are the values of another form of the surface, 0.02 eV below the prepared one in r²SCAN+rVV10, to which it relaxed once a molecule was taken off.", "slab's_band_edges_from_the_vacuum_eV": {"r²SCAN+rVV10": {"highest_filled": -7.92, "lowest_empty": -1.73}, "HSE06-D3(BJ)": {"highest_filled": -8.86, "lowest_empty": -1.55}}}}, "precursor_on_the_clean_surfaces": {"W(110)": {"cell": "1.13 nm², 64 atoms before the gas, 3×3 k-points and 540 eV", "doubts": ["Some of these results are doubtful; see the notes after them."], "whole_molecule": {"shortest_distances_Å": {"its C to the face's W": 2.08, "its Ru to the face's W": 2.59, "its O to the face's W": 2.01}, "its_most_stretched_bond": "Ru–C, by 74%", "bader_charge_of_the_bound_molecule_e": -3.31, "binding_energy_eV": {"r²SCAN+rVV10": -6.13, "rev-vdW-DF2": -5.33, "optB88-vdW": -4.94, "spread": "1.19 eV (19%)"}, "vibrations": "calculated", "desorption": {"log10_prefactor_per_second_at_250_C": 20.8, "log10_rate_constant_per_second": {"r²SCAN+rVV10": [-54.1, -39.7, -30.1], "rev-vdW-DF2": [-44.6, -32.0, -23.6], "optB88-vdW": [-39.9, -28.3, -20.4], "spread": [14.2, 11.4, 9.7]}}}, "fastest_reaction_by_r²SCAN+rVV10_at_250_C": {"equation": "Ru(tmm)(CO)₃ → C₇H₅O₃Ru* + H*, by C–H scission", "sort": "scission of one of its C–H bonds", "lengths_at_its_top_Å": {"C–H, parting": 1.66}, "bader_charge_of_the_gas's_atoms_at_its_end_e": -3.99, "barrier_eV": {"r²SCAN+rVV10": 0.35, "rev-vdW-DF2": 0.33, "optB88-vdW": 0.35, "spread": "0.02 eV (6%)"}, "top_eV": {"r²SCAN+rVV10": -5.78, "rev-vdW-DF2": -5.0, "optB88-vdW": -4.58, "spread": "1.20 eV (21%)"}, "reaction_energy_eV": {"r²SCAN+rVV10": -6.82, "rev-vdW-DF2": -5.94, "optB88-vdW": -5.52, "spread": "1.30 eV (19%)"}, "vibrations": "calculated", "log10_prefactor_per_second_at_250_C": 13.5}, "log10_rate_of_the_fastest_reaction_per_site_per_second": {"r²SCAN+rVV10": [4.2, 4.2, 4.1], "rev-vdW-DF2": [4.2, 4.2, 4.1], "optB88-vdW": [4.2, 4.2, 4.1], "spread": [0.0, 0.0, 0.0]}, "other_reactions": [{"equation": "Ru(tmm)(CO)₃ → Ru(tmm)(CO)₂* + CO*", "doubts": ["Some of these results are doubtful; see the notes after them."], "r²SCAN+rVV10": {"top_eV": -5.73, "reaction_energy_eV": -6.37}, "notes_on_the_results": {"doubts": ["At 250 °C its product mostly falls back.", "Its reaction energy is that of a lower form of the product, to which no way was calculated."]}}, {"equation": "Ru(tmm)(CO)₃ → Ru(CO)₃* + tmm*", "doubts": ["Some of these results are doubtful; see the notes after them."], "r²SCAN+rVV10": {"reaction_energy_eV": -6.42}, "notes_on_the_results": {"doubts": ["One of its bonds parts where no saddle was located, so its saddle is that of another stage.", "Its reaction energy is that of a lower form of the product, to which no way was calculated."]}}], "notes_on_the_results": {"doubts": ["The bound molecule has a bond far longer than in the gas (Ru–C, by 74%), so it's only loosely called whole. Its binding, and the barriers that count from it, are those of a molecule that has already opened or partly come apart."]}}, "SiO₂": {"cell": "1.45 nm², 101 atoms before the gas, 1×1 k-points and 540 eV", "whole_molecule": {"shortest_distances_Å": {"its O to the face's H": 2.04}, "bader_charge_of_the_bound_molecule_e": 0.04, "binding_energy_eV": {"r²SCAN+rVV10": -0.86, "rev-vdW-DF2": -0.73, "optB88-vdW": -1.06, "HSE06-D3(BJ)": -0.93, "ωB97M-V": -0.89, "spread": "0.33 eV (38%)"}, "vibrations": "calculated", "desorption": {"log10_prefactor_per_second_at_250_C": 17.6, "log10_rate_constant_per_second": {"r²SCAN+rVV10": [8.8, 10.5, 11.6], "rev-vdW-DF2": [10.3, 11.7, 12.7], "optB88-vdW": [6.3, 8.5, 9.9], "HSE06-D3(BJ)": [7.9, 9.8, 11.0], "ωB97M-V": [8.4, 10.2, 11.4], "spread": [4.0, 3.2, 2.8]}}}, "fastest_reaction_by_r²SCAN+rVV10_at_250_C": {"equation": "O–H* + Ru(tmm)(CO)₃ → O–Ru(CO)₃(tmm·H)*", "doubts": ["Some of these results are doubtful; see the notes after them."], "sort": "addition of the face's O–H to its tmm ligand and its Ru", "lengths_at_its_top_Å": {"O–H, parting": 1.51, "H–C, forming": 1.3, "Ru–O, forming": 3.41}, "bader_charge_of_the_gas's_atoms_at_its_end_e": 0.73, "barrier_eV": {"r²SCAN+rVV10": 1.03, "rev-vdW-DF2": 0.96, "optB88-vdW": 0.96, "HSE06-D3(BJ)": 1.05, "ωB97M-V": 1.02, "spread": "0.09 eV (9%)"}, "top_eV": {"r²SCAN+rVV10": 0.17, "rev-vdW-DF2": 0.24, "optB88-vdW": -0.1, "HSE06-D3(BJ)": 0.12, "ωB97M-V": 0.13, "spread": "0.34 eV (200%)"}, "reaction_energy_eV": {"r²SCAN+rVV10": -1.23, "rev-vdW-DF2": -1.05, "optB88-vdW": -1.39, "HSE06-D3(BJ)": -1.19, "ωB97M-V": -1.33, "spread": "0.34 eV (28%)"}, "vibrations": "calculated", "log10_prefactor_per_second_at_250_C": 12.0, "notes_on_the_results": {"doubts": ["By r²SCAN+rVV10 at 250 °C its product mostly falls back, so its rate rests on the assumed further step, and would be higher if that is quicker.", "Its reaction energy is that of a lower form of the product, to which no way was calculated."]}}, "log10_rate_of_the_fastest_reaction_per_site_per_second": {"r²SCAN+rVV10": [-3.4, -3.8, -5.5], "rev-vdW-DF2": [-4.3, -5.5, -6.9], "optB88-vdW": [-0.3, -2.2, -4.2], "HSE06-D3(BJ)": [-2.8, -4.1, -5.8], "ωB97M-V": [-3.0, -3.0, -4.6], "spread": [4.0, 3.3, 2.7]}, "other_reactions": [{"equation": "Ru(tmm)(CO)₃ → Ru(tmm)(CO)₂* + CO", "doubts": ["Some of these results are doubtful; see the notes after them."], "r²SCAN+rVV10": {"top_eV": 1.03, "reaction_energy_with_the_by_product_in_the_gas_eV": 0.93}, "notes_on_the_results": {"doubts": ["Its saddle is very loose, or another motion's."]}}]}}, "inhibitor_on_the_clean_surfaces": {"W(110)": {"cell": "1.13 nm², 64 atoms before the gas, 3×3 k-points and 510 eV", "whole_molecule": {"shortest_distances_Å": {"its C to the face's W": 2.14}, "its_most_stretched_bond": "C–C, by 18%", "bader_charge_of_the_bound_molecule_e": -1.23, "binding_energy_eV": {"r²SCAN+rVV10": -5.03, "rev-vdW-DF2": -4.49, "optB88-vdW": -4.3, "spread": "0.73 eV (15%)"}, "vibrations": "calculated", "desorption": {"log10_prefactor_per_second_at_250_C": 19.1, "log10_rate_constant_per_second": {"r²SCAN+rVV10": [-40.7, -29.2, -21.5], "rev-vdW-DF2": [-34.2, -24.0, -17.1], "optB88-vdW": [-31.9, -22.2, -15.6], "spread": [8.8, 7.0, 5.9]}}}, "fastest_reaction_by_r²SCAN+rVV10_at_250_C": {"equation": "hexyne → C₆H₉* + H*, by C–H scission", "doubts": ["Some of these results are doubtful; see the notes after them."], "sort": "scission of one of its C–H bonds", "lengths_at_its_top_Å": {"C–H, parting": 1.64}, "bader_charge_of_the_gas's_atoms_at_its_end_e": -1.89, "barrier_eV": {"r²SCAN+rVV10": 0.53, "rev-vdW-DF2": 0.49, "optB88-vdW": 0.55, "spread": "0.06 eV (11%)"}, "top_eV": {"r²SCAN+rVV10": -4.5, "rev-vdW-DF2": -3.99, "optB88-vdW": -3.75, "spread": "0.75 eV (17%)"}, "reaction_energy_eV": {"r²SCAN+rVV10": -5.15, "rev-vdW-DF2": -4.57, "optB88-vdW": -4.35, "spread": "0.80 eV (16%)"}, "vibrations": "calculated", "log10_prefactor_per_second_at_250_C": 13.4, "notes_on_the_results": {"doubts": ["By r²SCAN+rVV10 at 250 °C its H could return within a second, so its rate holds only if that H is carried off.", "Its reaction energy is that of a lower form of the product, to which no way was calculated."]}}, "log10_rate_of_the_fastest_reaction_per_site_per_second": {"r²SCAN+rVV10": [5.5, 5.4, 5.4], "rev-vdW-DF2": [5.5, 5.4, 5.4], "optB88-vdW": [5.5, 5.4, 5.4], "spread": [0.0, 0.0, 0.0]}}}, "inhibitor_layers": {"W(110)": {"form": "a layer of C₆H₉ from hexyne, held by C–W bonds (hexyne → C₆H₉* + ½ H₂)", "molecules_in_the_cell": 5, "molecules_per_nm2": 3.4, "height_Å": 4.8, "bonds_to_the_face": {"C–W": {"for_each_molecule": 7.0, "mean_Å": 2.26}}, "share_of_the_face_hidden_from_above": 0.96, "widest_opening_from_above_Å": 1.0, "widest_opening_with_one_missing_Å": 3.5, "energy_of_adding_the_first_eV": {"r²SCAN+rVV10": -4.07, "rev-vdW-DF2": -3.72, "optB88-vdW": -3.58, "spread": "0.49 eV (12%)"}, "loss_by_H₂": {"equation": "C₆H₉* + H₂ → hexyne + H*", "doubts": ["Some of these results are doubtful; see the notes after them."], "top_eV": {"rev-vdW-DF2": 0.49, "optB88-vdW": 0.47}, "note": "In r²SCAN+rVV10 its top is crossed far faster than this, and the rate is set by the escape of what leaves.", "reaction_energy_with_the_by_product_adsorbed_eV": {"rev-vdW-DF2": -1.12, "optB88-vdW": -1.06}, "reaction_energy_with_the_by_product_in_the_gas_eV": {"r²SCAN+rVV10": 2.86, "rev-vdW-DF2": 2.62, "optB88-vdW": 2.58, "spread": "0.28 eV (10%)"}, "vibrations": "calculated", "log10_rate_per_molecule_per_second": {"rev-vdW-DF2": [-26.2, -17.3, -11.8], "optB88-vdW": [-24.6, -16.1, -11.3]}, "notes_on_the_results": {"doubts": ["Its path passes through a minimum at -1.36 eV in r²SCAN+rVV10, and its rate includes the wait there, with another state's vibrations standing in for that minimum's.", "A stretch of its way has no located saddle, and a higher one may lie there.", "Its saddle is very loose, or another motion's.", "The layer is crowded, in that its weakest molecule gains 1.1 eV less than a lone one in r²SCAN+rVV10. Any one molecule's loss can relieve that, so a fast loss may only thin the layer."]}}}, "SiO₂": {"form": "a layer of C₆H₁₁ from hexyne, held by C–O bonds, in place of some of the face's H (hexyne + H* → C₆H₁₁*)", "doubts": ["Some of these results are doubtful; see the notes after them."], "molecules_in_the_cell": 5, "molecules_per_nm2": 3.4, "height_Å": 4.4, "bonds_to_the_face": {"C–O": {"for_each_molecule": 1.0, "mean_Å": 1.39}}, "share_of_the_face_hidden_from_above": 0.94, "widest_opening_from_above_Å": 1.2, "widest_opening_with_one_missing_Å": 4.1, "face's_protons_left_in_the_cell": {"O–H": 1}, "energy_of_adding_the_first_eV": {"r²SCAN+rVV10": -1.68, "rev-vdW-DF2": -1.61, "optB88-vdW": -1.79, "HSE06-D3(BJ)": -1.78, "ωB97M-V": -1.64, "spread": "0.18 eV (11%)"}, "notes_on_the_results": {"doubts": ["By r²SCAN+rVV10 this form wouldn't be taken up in 100 s at 100 Pa and then stay for a second, between 100 and 300 °C, so the layer may not form.", "The layer with a hole lies 0.3 eV above the best packing of as many molecules, and one of its face's atoms is 1.6 Å from its place on the clean face. So the hole may be more reactive than a site that was never filled."]}}}, "precursor_on_a_full_layer": {"W(110)": {"cell": "1.48 nm², with 159 atoms in the slab and its layer, 2×2 k-points and a cutoff of 540 eV", "not_searched": ["No attack on the inhibitor was searched, since none of the usual sorts suits it and this precursor.", "The clean face's reaction Ru(tmm)(CO)₃ → Ru(CO)₃* + tmm* wasn't searched here."], "whole_molecule": {"shortest_distances_Å": {"its C to an inhibitor's H": 2.7}, "height_of_its_Ru_above_the_undisturbed_layer's_highest_heavy_atom_Å": 3.3, "bader_charge_of_the_bound_molecule_e": -0.02, "binding_energy_eV": {"r²SCAN+rVV10": -0.5, "rev-vdW-DF2": -0.41, "optB88-vdW": -0.6, "spread": "0.19 eV (38%)"}, "vibrations": "estimated", "desorption": {"log10_rate_constant_per_second": {"r²SCAN+rVV10": [12.9, "at once", "at once"], "rev-vdW-DF2": ["at once", "at once", "at once"], "optB88-vdW": [11.7, 12.9, "at once"]}}}, "fastest_reaction_by_r²SCAN+rVV10_at_250_C": {"equation": "Ru(tmm)(CO)₃ → Ru(tmm)(CO)₂* + CO*", "doubts": ["Its way in between the inhibitors wasn't followed all the way from the gas, and may have a higher point."], "sort": "scission of its Ru–CO bond", "lengths_at_its_top_Å": {"Ru–C, parting": 2.74}, "barrier_eV": {"r²SCAN+rVV10": 2.85, "rev-vdW-DF2": 2.9, "optB88-vdW": 2.81, "spread": "0.09 eV (3%)"}, "top_eV": {"r²SCAN+rVV10": 2.35, "rev-vdW-DF2": 2.49, "optB88-vdW": 2.21, "spread": "0.28 eV (12%)"}, "reaction_energy_eV": {"r²SCAN+rVV10": -0.08, "rev-vdW-DF2": 0.11, "optB88-vdW": -0.01, "spread": "0.19 eV"}, "vibrations": "estimated", "log10_prefactor_per_second_at_250_C": 11.3}, "log10_rate_of_the_fastest_reaction_per_site_per_second": {"r²SCAN+rVV10": [-29.6, -24.4, -20.8], "rev-vdW-DF2": [-31.3, -25.7, -21.9], "optB88-vdW": [-28.0, -23.1, -19.7], "spread": [3.3, 2.6, 2.2]}, "other_reactions": [{"equation": "Ru(tmm)(CO)₃ → C₇H₅O₃Ru* + H*, by C–H scission", "r²SCAN+rVV10": {"top_eV": 2.75, "reaction_energy_eV": 1.49}}]}, "SiO₂": "It wasn't calculated, since this layer isn't shown to stay at any of these temperatures, by any of the methods."}, "precursor_on_a_layer_with_one_molecule_missing": {"W(110)": {"cell": "1.48 nm², with 144 atoms in the slab and its layer, 2×2 k-points and a cutoff of 540 eV", "not_searched": ["No further reaction was searched, since in the learned potential the precursor reacts freely with the face itself."], "whole_molecule": {"shortest_distances_Å": {"its C to the face's W": 2.29}, "height_of_its_Ru_above_the_undisturbed_layer's_highest_heavy_atom_Å": 0.4, "bader_charge_of_the_bound_molecule_e": -1.32, "binding_energy_eV": {"r²SCAN+rVV10": -1.06, "rev-vdW-DF2": -0.76, "optB88-vdW": -0.84, "spread": "0.30 eV (28%)"}, "vibrations": "estimated", "desorption": {"log10_prefactor_per_second_at_250_C": 18.9, "log10_rate_constant_per_second": {"r²SCAN+rVV10": [5.9, 8.4, 10.1], "rev-vdW-DF2": [9.6, 11.4, 12.6], "optB88-vdW": [8.6, 10.6, 11.9], "spread": [3.7, 3.0, 2.5]}}}, "fastest_reaction_by_r²SCAN+rVV10_at_250_C": {"equation": "Ru(tmm)(CO)₃ → C₇H₅O₃Ru* + H*, by C–H scission", "doubts": ["Some of these results are doubtful; see the notes after them."], "sort": "scission of one of its C–H bonds", "lengths_at_its_top_Å": {"C–H, parting": 1.47}, "barrier_eV": {"r²SCAN+rVV10": 0.84, "rev-vdW-DF2": 0.8, "optB88-vdW": 0.9, "spread": "0.10 eV (12%)"}, "top_eV": {"r²SCAN+rVV10": -0.23, "rev-vdW-DF2": 0.05, "optB88-vdW": 0.06, "spread": "0.29 eV (126%)"}, "reaction_energy_eV": {"r²SCAN+rVV10": -1.11, "rev-vdW-DF2": -0.8, "optB88-vdW": -0.81, "spread": "0.31 eV (28%)"}, "vibrations": "estimated", "log10_prefactor_per_second_at_250_C": 12.7, "notes_on_the_results": {"doubts": ["By r²SCAN+rVV10 at 250 °C its H could return within a second, so its rate holds only if that H is carried off."]}}, "log10_rate_of_the_fastest_reaction_per_site_per_second": {"r²SCAN+rVV10": [2.6, 1.6, 1.0], "rev-vdW-DF2": [-0.6, -1.0, -1.2], "optB88-vdW": [-0.8, -1.1, -1.3], "spread": [3.4, 2.7, 2.3]}}, "SiO₂": "It wasn't calculated, since this layer isn't shown to stay at any of these temperatures, by any of the methods."}, "comparison": {"about": "These are calculated steps on ideal slabs, and no forecast of whether or where a film grows, even where the methods agree. A rule that we built on such steps called 22 of 50 published cases of selective deposition rightly (44%), where always saying “no selectivity” gets 25. What follows comes from the same states as the rates above. The precursor's uptake is how often an empty site gains it for at least a second. Where the bound molecule stays that long, every collision is assumed to count, less any that a calculated saddle before that state turns back. Otherwise it's the collisions times the chance of its likeliest reaction that leaves its central atom there. It has a range where a product can fall back or carry that atom off, or where the whole molecule, if it ignored its neighbours, would fill most sites but leaves within a second, as the further step that uses that state up takes a second or no time. Where r²SCAN+rVV10 has a by-product leave within that second, its calculated exit is the further step, and gives no range. By our own criterion the inhibitor stays where a lone molecule takes the layer's form within 100 s at 100 Pa, and then can't return to the gas within a second. A form that loses an H to a metal, or an acidic one to a bare metallic nitride's N or a metal's adsorbed O (whose hop to the metal is assumed), stays instead unless it's over 0.2 eV uphill in free energy, with that H adsorbed or gone as H₂ at 0.1 Pa, and always where we lack the H's energy. The layer is then taken to be complete, unless heat removes one of its molecules, or takes one over the top of a scission on a metal (other than a β hydrogen's), within a second, which may only thin it, and the precursor then has no rate. Nor has it where a form that wouldn't last crosses such a top, or loses one of two fragments other than H, sooner than it returns to the gas. Otherwise, where no form stays the surface is taken to be clean, though a few molecules may still break there, and where only another form does, whose layer wasn't calculated, the precursor has no rate. A layer is full by our own cut-off on what a further molecule gains, and a missing molecule's site is as it was before the inhibitor came. Further bonds, cross-links and reactions of a molecule's leftover ligands are left out, and only a few sorts of loss were searched. A form that has given off a by-product is assumed not to return, though on a hydroxylated oxide it might, by taking a neighbouring OH's proton.", "the_inhibitor's_fate": {"W(110)": {"note": "These leave out its decomposition, which has no calculated rate.", "r²SCAN+rVV10": ["stays unless it decomposes", "stays unless it decomposes", "stays unless it decomposes"], "rev-vdW-DF2": ["stays unless it decomposes", "stays unless it decomposes", "stays unless it decomposes"], "optB88-vdW": ["stays unless it decomposes", "stays unless it decomposes", "stays unless it decomposes"]}, "SiO₂": {"r²SCAN+rVV10": ["reacts too slowly to stay", "reacts too slowly to stay", "reacts too slowly to stay"], "rev-vdW-DF2": ["reacts too slowly to stay", "reacts too slowly to stay", "reacts too slowly to stay"], "optB88-vdW": ["reacts too slowly to stay", "reacts too slowly to stay", "reacts too slowly to stay"], "HSE06-D3(BJ)": ["reacts too slowly to stay", "reacts too slowly to stay", "reacts too slowly to stay"], "ωB97M-V": ["reacts too slowly to stay", "reacts too slowly to stay", "reacts too slowly to stay"]}}, "log10_of_the_precursor's_uptake_on_W(110)_over_that_on_SiO₂": {"without the inhibitor": {"r²SCAN+rVV10": [7.6, 8.0, "7.0 to 9.6"], "rev-vdW-DF2": [8.5, "7.9 to 9.6", "7.5 to 11.0"], "optB88-vdW": [4.5, "4.7 to 6.4", "4.8 to 8.3"], "spread": [4.0, 3.3, 2.7]}}, "at_250_C": {"the inhibitor": "By r²SCAN+rVV10, on W(110) the inhibitor stays unless it decomposes, and on SiO₂ it reacts too slowly to stay. On W(110) no rate is given for the layer's loss by heat.", "without the inhibitor": "By r²SCAN+rVV10, on W(110) the precursor binds by 6.1 eV and stays, and is assumed to be taken up at every collision, which is an upper limit, as any barrier on its way in is left out. On W(110) its bound state already has a bond far longer than in the gas, and so is partly reacted. On SiO₂ the precursor is taken up by reacting (O–H* + Ru(tmm)(CO)₃ → O–Ru(CO)₃(tmm·H)*), at about 10^-4 s⁻¹. Its calculated uptake is at least tenfold faster on W(110) by all 3 methods."}}, "run_times": {"about": "Measured hours of all the calculations that this pair draws on, most of which other records share. A card is a GPU.", "programs": ["dft", "dft", "PET-MAD-S 1.6.0", "simple-dftd3 1.7"], "r²SCAN+rVV10": {"core_hours": 842.7}, "rev-vdW-DF2": {"core_hours": 128.11}, "optB88-vdW": {"core_hours": 119.38}, "HSE06-D3(BJ)": {"core_hours": 1.45, "card_hours": 0.14}, "ωB97M-V": {"core_hours": 5.39, "card_hours": 0.28}, "searches, and other runs": {"core_hours": 371.85, "card_hours": 0.23}}}